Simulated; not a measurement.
{"formula": "Pd3SbAs", "space_group": "C2/m", "property": "electric field gradients and quadrupole couplings", "method": {"name": "r²SCAN", "program": "dft", "known_error": "In our tests on 74 crystals, 83 quadrupole couplings of various elements lay typically 10% from the measured ones, and within 25% four times in five, though small ones can be far off."}, "notes": ["The gradients are for atoms at rest. Vzz is the tensor's principal value of largest size. A coupling is the size of eQVzz/h, for the isotope's tabulated quadrupole moment Q (Stone, IAEA, INDC(NDS)-0833, 2021). A site's number counts its element's sites in the structure's order.", "Spin–orbit coupling is left out, which can move the gradients at and beside Sb. In our tests it moved some heavy elements' by next to nothing, and Bi's in Bi₂Se₃ by over half."], "caution": "Some of these results are doubtful; see the notes after them.", "values": {"sites": {"Pd1": {"Vzz_1e21_V_per_m2": null}, "Pd2": {"Vzz_1e21_V_per_m2": null}, "Pd3": {"Vzz_1e21_V_per_m2": null}, "Sb": {"Vzz_1e21_V_per_m2": -7.21, "asymmetry": 0.64, "isotope": "121Sb", "quadrupole_coupling_size_MHz": 94.6, "highest_NQR_line_MHz": 26.6}, "As": {"Vzz_1e21_V_per_m2": -10.2, "asymmetry": 0.2, "Vzz_axis": "at 21° to its shortest bond (to Pd)", "isotope": "75As", "quadrupole_coupling_size_MHz": 76.4, "highest_NQR_line_MHz": 38.4}}}, "structure": {"cell": {"a": 12.6, "b": 4.729, "c": 7.306, "beta": 123.86}, "sites": [["Pd", "4i", 0.1241, 0, 0.0289], ["Pd", "4i", 0.2162, 0, 0.7535], ["Pd", "4i", 0.3377, 0, 0.5162], ["Sb", "4i", 0.387, 0, 0.1943], ["As", "4i", 0.0954, 0, 0.3338]], "relaxed_in": "r²SCAN", "starting_structure": "a calculated one from the Alexandria database"}, "ground_state": {"method": "r²SCAN", "program": "dft", "energy_above_hull_meV_per_atom": 62, "magnetic_order": "none"}, "notes_on_the_results": {"notes": ["In 10²¹ V/m², Vzz comes out as −2.1 (asymmetry 0.99) at Pd1, +1.93 (asymmetry 0.64) at Pd2 and +2.68 (asymmetry 0.67) at Pd3. That isn't given as a value, since it's what is left of large parts that cancel, on which our codes have disagreed.", "By Löwdin's projections, As's p orbital along the axis of Vzz holds 1.25 electrons, and the two across it 1.11 each on average. These counts move charge from anions to cations, so they compare only between sites with like neighbours, and to about 0.03 electron. In our tests an imbalance of under 0.2 electron followed the gradient poorly.", "At Sb, a coarser mesh of k-points may change the gradient by up to a quarter, or by 0.04 × 10²¹ V/m² where it is small.", "Where the asymmetry is near 1, Vzz's sign and axis say little.", "The remaining notes are on the crystal's structure and ground state.", "The crystal's relaxation began in space group P-1 with 10 atoms in the primitive cell, and ended within 0.03 Å of the higher symmetry of space group C2/m.", "Started from a learned potential's guess instead, DFT relaxes the crystal into another form, with space group P-1 and 17.92 Å³ per atom, which is 17 meV per atom lower, and which the energy above the hull doesn't count."]}, "run_times": {"this_property": ["r²SCAN single point with electric field gradients, 2 runs (10 atoms): 34 s (1,210 k-points) and 56 s (2,448 k-points) on 16 vCPUs (AMD EPYC).", "r²SCAN single point (10 atoms, 576 k-points): 54 s on 16 vCPUs (Intel Xeon).", "Together these used 38 vCPU-minutes."]}}